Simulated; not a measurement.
{"formula": "BiSbTe3", "space_group": "R3m", "property": "electric field gradients and quadrupole couplings", "method": {"name": "r²SCAN+rVV10", "program": "dft", "known_error": "In our tests on 74 crystals, 83 quadrupole couplings of various elements lay typically 10% from the measured ones, and within 25% four times in five, though small ones can be far off."}, "notes": ["The gradients are for atoms at rest. Vzz is the tensor's principal value of largest size. A coupling is the size of eQVzz/h, for the isotope's tabulated quadrupole moment Q (Stone, IAEA, INDC(NDS)-0833, 2021, and for Bi arXiv:2503.19488). A site's number counts its element's sites in the structure's order. The gradients are calculated with harder PAW data than usual, which can change the gradients at elements other than Bi by about a tenth.", "Spin–orbit coupling is left out, which can move the gradients at and beside Bi, Sb and Te. In our tests it moved some heavy elements' by next to nothing, and Bi's in Bi₂Se₃ by over half.", "The remaining notes are on the crystal's structure and ground state.", "Without spin–orbit coupling, the gap in r²SCAN+rVV10 of a compound of Pb, Bi or Po can be far wider than the real one, as it is in PbTe and Bi₂Te₃.", "With spin–orbit coupling a gap in r²SCAN+rVV10 is usually too narrow, so it needn't be nearer the real one than the gap without."], "structure": {"cell": {"a": 4.338, "c": 31.251}, "sites": [["Bi", "3a", 0, 0, 0], ["Sb", "3a", 0, 0, 0.2046], ["Te", "3a", 0, 0, 0.3893], ["Te", "3a", 0, 0, 0.6006], ["Te", "3a", 0, 0, 0.8181]], "relaxed_in": "r²SCAN+rVV10", "starting_structure": "a calculated one from the Materials Project"}, "values": {"sites": {"Bi": {"Vzz_1e21_V_per_m2": 4.15, "asymmetry": 0.0, "Vzz_axis": "along c", "isotope": "209Bi", "quadrupole_coupling_size_MHz": 42.4, "highest_NQR_line_MHz": 7.06}, "Sb": {"Vzz_1e21_V_per_m2": 0.33, "asymmetry": 0.0, "isotope": "121Sb", "quadrupole_coupling_size_MHz": 4.28, "highest_NQR_line_MHz": 1.28}, "Te1": {"Vzz_1e21_V_per_m2": -1.35, "asymmetry": 0.0}, "Te2": {"Vzz_1e21_V_per_m2": 11.4, "asymmetry": 0.0}, "Te3": {"Vzz_1e21_V_per_m2": -6.91, "asymmetry": 0.0}}}, "ground_state": {"method": "r²SCAN+rVV10", "program": "dft", "energy_above_hull_meV_per_atom": 2, "magnetic_order": "none"}, "notes_on_the_results": {"notes": ["By Löwdin's projections, Bi's p orbital along the axis of Vzz holds 0.87 electrons, and the two across it 0.88 each on average. These counts move charge from anions to cations, so they compare only between sites with like neighbours, and to about 0.03 electron. In our tests an imbalance of under 0.2 electron followed the gradient poorly."]}, "run_times": {"this_property": ["r²SCAN+rVV10 single point with electric field gradients (5 atoms, 338 k-points, 800 eV cutoff): 22 s on 4 vCPUs (AMD EPYC).", "r²SCAN+rVV10 single point (5 atoms, 338 k-points): 12 s on 4 vCPUs (AMD EPYC).", "Together these used 2.3 vCPU-minutes."]}}